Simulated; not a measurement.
{"material": "amorphous Ta₂O₅", "defect": "Sb in place of Ta", "method": "These results are calculated by density functional theory, in the hybrid HSE06 unless a key names another functional. The film is modelled by 6 periodic cells, with no surface, which were chosen from 8 for a low energy and a wide gap. First the learned potential PET-MAD-S 1.6 quenched them from the melt at about 70 K/ps, with springs to keep hot anions from pairing. r²SCAN then aged each by keeping whichever of over 100 local disturbances lowered it, and r²SCAN+rVV10 relaxed it to zero stress. Plain r²SCAN then relaxed its atoms once more. Each site is a random Ta atom of a cell. The film only relaxes about the defect, and isn't melted or annealed with it, so an impurity that was there during growth may be bonded otherwise. Our plane-wave PAW DFT code relaxed each charge at fixed volume and spin, first in r²SCAN (500 eV) from distorted starts and from the neighbouring charges' structures, and then in HSE06 (450 eV) from the best of those, at Γ. Spin–orbit coupling and zero-point motion are left out. Charged cells have Kumagai and Oba's correction, and vertical levels that of Gake et al., both in our own code, with the film's dielectric constants from perturbation theory in r²SCAN, at Γ in one to three of its cells.", "known_error": "In our tests, mostly on vacancies, H and main-group guests in oxides and nitrides, a site's thermodynamic level in HSE06 moved by 0.05 eV in VASP at the same structures (root mean square), by 0.2 in a cell four times as large, and by 0.2 with 60% more starts, which moved a mean of six sites by 0.1. Most hardly moved, and a few by 1 eV or more. Those starts moved HSE06's vertical levels by 0.4 eV, and formation energies in both HSE06 and r²SCAN by 0.2, apart from two sites in Si₃N₄. Where we compared them, HSE06's gaps of such cells lay from about 1.5 eV under measured ones (SiO₂ and AlN) to about 1 over (Nb₂O₅), so whether a level near an edge is in a real film's gap isn't settled.", "check_against_measurements": "In HSE06, eleven vertical levels in amorphous oxides were 0.9 eV from measured absorption, photoemission and detrapping energies (root mean square), which misses our bar of 0.6, though an absorption also has the attraction that these leave out. The error in a change was 1.2 eV, against 2.1 for predicting none. HSE06's thermodynamic levels in two silicate glasses failed against redox potentials in melts: under 80% of pairs were in order, and changes were worse than predicting none. A melt compensates each charge and these cells don't, and the errors follow the defect's charge, by about 1 eV for each unit.", "definitions": "A level is the Fermi level at which two relaxed charges are equal in energy, whatever barrier lies between them. A vertical level keeps the atoms of its first charge, and has no attraction between electron and hole. Each method's edges are its own highest filled and lowest empty levels of the same cell with nothing added. They can be tail states, and they and the film's own traps can lie on the miscoordinated atoms that a fast quench leaves. U is the level at which a charge gains an electron less that at which it loses one. It is given only at sites where every carrier is on or beside the defect, and the spin on the Sb changes in both steps with no bond between anions made or broken, so its mean needn't be the difference of the mean levels. A carrier counts as spread if under about half of it lies in a sphere of 15 atoms' volume. So small a cell can't hold a shallow, hydrogen-like state. A state with no unpaired electron is spin-restricted. Each method has its own state of each charge, which is the lowest that it found, except that one with a spread carrier has to be 0.7 eV lower to count, and one with a carrier trapped elsewhere 0.5 eV. Charges that weren't tried can be lower, as the film itself can trap further carriers. A bond is any contact within 0.45 Å of the covalent radii's sum that no third atom bridges at over 80°. Formation energies have the Fermi level at the method's own valence edge, and exchange atoms with rhombohedral Sb and bcc Ta. They leave out what the glass itself gained, where undoing the defect shows a gain. If the Sb held all the change, its formal valence would be the charge plus 5. An atom's spin or share is that in its Voronoi cell.", "charges_tried": ["+1", "0", "−1", "−2"], "site": "3 of 6", "place_angstrom": [9.15, 4.9, 10.83], "bonds_of_the_Ta_that_was_there_in_r2scan": "O at 1.78, O at 2.02, O at 2.04, O at 2.04, O at 2.06, O at 2.15, O at 2.50 Å", "the_host_cells_atoms_by_number_of_bonds_in_r2scan": {"O": {"2": 53, "3": 22}, "Ta": {"5": 11, "6": 16, "7": 3}}, "structure_before_relaxing_made_from_the_r2scan_host": {"lattice_angstrom": [[11.624, -0.407, 0.183], [-0.397, 11.579, -0.076], [0.184, -0.077, 10.814]], "positions_angstrom": {"O1": [2.91, 5.74, 5.23], "O2": [9.47, 3.87, 9.41], "O3": [9.46, 6.57, 5.04], "O4": [4.05, 11.35, 11.11], "O5": [1.87, 8.79, 4.01], "O6": [4.8, 4.68, 3.79], "O7": [8.58, 9.22, 6.25], "O8": [9.9, 10.97, 2.96], "O9": [0.18, 5.49, 5.6], "O10": [2.19, 9.93, 1.69], "O11": [-0.23, 8.32, 6.18], "O12": [9.39, 3.57, 1.46], "O13": [-0.16, 4.14, 3.32], "O14": [2.23, 11.22, 5.72], "O15": [3.24, 1.93, 1.43], "O16": [4.48, 6.99, 6.96], "O17": [4.44, 8.81, 9.88], "O18": [5.48, 8.97, 5.09], "O19": [1.56, 3.87, 1.14], "O20": [4.92, 6.21, 9.63], "O21": [5.24, 0.93, 8.6], "O22": [9.74, 9.31, 0.92], "O23": [8.48, 1.84, 3.33], "O24": [10.16, 2.31, 7.24], "O25": [7.59, 8.34, 3.46], "O26": [4.18, 1.59, 3.75], "O27": [10.09, -0.37, 7.92], "O28": [4.41, 3.44, 9.27], "O29": [1.49, 6.33, 2.96], "O30": [11.2, 1.51, 1.53], "O31": [-0.09, 6.08, 8.19], "O32": [5.13, 4.33, 6.66], "O33": [-0.27, 8.4, 2.58], "O34": [5.94, 2.55, 2.35], "O35": [7.23, 10.84, 2.43], "O36": [6.73, 3.68, 8.77], "O37": [1.76, 13.21, -1.05], "O38": [2.32, 7.27, 9.05], "O39": [6.88, 7.98, 7.79], "O40": [6.9, 8.16, 10.64], "O41": [7.65, 4.67, 3.51], "O42": [7.25, 4.02, 0.59], "O43": [9.58, 0.05, 10.85], "O44": [4.47, 10.83, 3.06], "O45": [11.07, 4.9, 0.4], "O46": [9.02, 6.4, 2.07], "O47": [0.69, 7.58, 11.17], "O48": [9.08, 4.74, 6.98], "O49": [2.39, 8.75, 6.8], "O50": [6.99, 10.84, 4.9], "O51": [8.37, 1.56, 9.04], "O52": [4.29, 4.05, 0.85], "O53": [3.9, 2.04, 6.41], "O54": [9.53, 7.35, 7.84], "O55": [-0.35, 10.74, 5.89], "O56": [5.95, 5.96, 11.87], "O57": [0.88, 0.93, 7.91], "O58": [3.18, -1.08, 8.9], "O59": [7.08, 11.04, 7.51], "O60": [3.07, 7.34, 1.13], "O61": [5.25, 8.53, 2.11], "O62": [0.72, -0.31, 0.19], "O63": [7.61, 5.75, 9.79], "O64": [0.04, 9.92, 8.49], "O65": [0.96, 2.04, 5.49], "O66": [4.92, 9.73, 7.63], "O67": [6.52, 6.42, 5.03], "O68": [2.02, 0.41, 3.39], "O69": [6.92, -0.78, 10.13], "O70": [1.96, 4.55, 9.61], "O71": [7.03, 2.34, 6.74], "O72": [9.84, 0.5, 5.37], "O73": [8.9, 9.35, 9.11], "O74": [9.72, 6.78, 10.38], "O75": [2.49, 3.43, 3.85], "Ta76": [10.29, 7.63, 1.27], "Ta77": [10.3, 11.22, 1.13], "Ta78": [0.98, 6.12, 9.67], "Ta79": [8.75, 0.09, 3.91], "Ta80": [5.81, 4.73, 10.26], "Ta81": [4.82, 5.68, 5.52], "Ta82": [10.14, 9.24, 7.38], "Ta83": [10.43, 6.03, 6.7], "Ta84": [1.26, 9.54, 5.57], "Ta85": [11.37, 3.35, 1.74], "Ta86": [1.44, 5.05, 4.26], "Ta87": [5.32, 2.56, 7.62], "Ta88": [5.12, -0.74, 9.55], "Ta89": [1.64, 8.18, 2.1], "Ta90": [2.95, 3.08, 10.59], "Ta91": [7.98, 7.63, 9.27], "Ta92": [4.91, 7.6, 0.51], "Ta93": [6.03, 9.7, 3.36], "Ta94": [8.53, -0.27, 9.2], "Ta95": [7.65, 3.27, 2.39], "Ta96": [1.54, -0.26, 9.19], "Ta97": [6.67, 9.5, 6.53], "Ta98": [4.18, 3.25, 2.73], "Ta99": [2.67, 1.37, 5.02], "Ta100": [3.47, 0.06, 2.2], "Ta101": [11.16, 0.83, 6.7], "Ta102": [8.04, 6.6, 3.88], "Ta103": [8.47, 3.08, 7.84], "Ta104": [3.69, 8.22, 8.07], "Sb105": [9.15, 4.9, 10.83]}}, "gap_in_hse06_ev": 4.79, "gap_in_r2scan_ev": 3.71, "levels": [{"charges": "+1/0", "above_valence_edge_in_hse06_ev": 0.44, "below_conduction_edge_in_hse06_ev": 4.36, "above_valence_edge_in_r2scan_ev": -0.18, "notes_on_hse06": ["Here the spin changes on the atoms beside the Sb, and hardly on the Sb itself."]}, {"charges": "0/−1", "above_valence_edge_in_hse06_ev": 3.15, "below_conduction_edge_in_hse06_ev": 1.64, "above_valence_edge_in_r2scan_ev": 2.4}, {"charges": "−1/−2", "above_valence_edge_in_hse06_ev": 2.52, "below_conduction_edge_in_hse06_ev": 2.27, "above_valence_edge_in_r2scan_ev": 1.78}, {"charges": "0/−2", "above_valence_edge_in_hse06_ev": 2.84, "below_conduction_edge_in_hse06_ev": 1.96, "above_valence_edge_in_r2scan_ev": 2.09}], "vertical_levels": [{"from_charge": "+1", "to_charge": "0", "above_valence_edge_in_hse06_ev": 1.94, "below_conduction_edge_in_hse06_ev": 2.85}, {"from_charge": "0", "to_charge": "−1", "above_valence_edge_in_hse06_ev": 4.6, "below_conduction_edge_in_hse06_ev": 0.2}, {"from_charge": "−1", "to_charge": "0", "above_valence_edge_in_hse06_ev": 1.7, "below_conduction_edge_in_hse06_ev": 3.09}, {"from_charge": "−1", "to_charge": "−2", "above_valence_edge_in_hse06_ev": 3.83, "below_conduction_edge_in_hse06_ev": 0.96}, {"from_charge": "−2", "to_charge": "−1", "above_valence_edge_in_hse06_ev": 1.22, "below_conduction_edge_in_hse06_ev": 3.57}], "u_by_charge_in_hse06_ev": {"−1": -0.63}, "states_in_hse06": [{"charge": "+1", "unpaired_electrons": 1, "carriers": "on or beside the defect", "lowest_of_the_charges_tried_at_fermi_levels": "below 0.44 eV", "formation_energy_in_r2scan_ev": 6.75, "correction_included_in_hse06_ev": 0.05, "bonds_of_the_added_Sb": "O at 1.98, O at 2.01, O at 2.02, O at 2.02, O at 2.03, O at 2.12, O at 2.18 Å", "atoms_with_most_spin": [{"atom": "O2", "spin": 0.86, "from_the_added_atom_angstrom": 2.0, "bonds": "Sb at 2.01, Ta at 2.14 Å"}], "other_minima": [{"uncorrected_energy_over_this_in_hse06_ev": -0.42, "unpaired_electrons": 1, "carriers": "some trapped elsewhere in the film"}, {"uncorrected_energy_over_this_in_hse06_ev": -0.17, "unpaired_electrons": 1, "carriers": "some trapped elsewhere in the film"}], "unpaired_electrons_tried_in_either_method": [1], "starts": {"HSE06": 4, "r²SCAN": 15}, "largest_force_ev_per_angstrom": 0.028, "relaxed_positions_of_atoms_that_moved_over_0.15_angstrom": {"O1": [2.88, 5.62, 5.34], "O22": [9.89, 9.3, 0.92], "O33": [-0.28, 8.22, 2.62], "O46": [8.96, 6.32, 1.93], "O48": [9.1, 4.75, 7.15], "Sb105": [9.1, 5.03, 11.01]}}, {"charge": "0", "unpaired_electrons": 0, "lowest_of_the_charges_tried_at_fermi_levels": "above 0.44 eV and below 2.84 eV", "formation_energy_in_r2scan_ev": 6.57, "bonds_of_the_added_Sb": "O at 1.88, O at 1.99, O at 2.03, O at 2.04, O at 2.05, O at 2.19, O at 2.20 Å", "unpaired_electrons_tried_in_either_method": [0], "starts": {"HSE06": 1, "r²SCAN": 8}, "largest_force_ev_per_angstrom": 0.017, "relaxed_positions_of_atoms_that_moved_over_0.15_angstrom": {"O33": [-0.29, 8.23, 2.61], "O46": [8.96, 6.32, 1.94], "Ta103": [8.53, 3.12, 7.99], "Sb105": [9.11, 4.98, 10.95]}}, {"charge": "−1", "unpaired_electrons": 1, "carriers": "on or beside the defect", "formation_energy_in_r2scan_ev": 8.97, "correction_included_in_hse06_ev": 0.07, "bonds_of_the_added_Sb": "O at 1.87, O at 2.09, O at 2.12, O at 2.12, O at 2.18, O at 2.26 Å", "atoms_with_most_spin": [{"atom": "Sb105", "spin": 0.37}, {"atom": "O74", "spin": 0.13, "from_the_added_atom_angstrom": 2.1, "bonds": "Ta at 2.00, Sb at 2.12, Ta at 2.19 Å"}], "unpaired_electrons_tried_in_either_method": [1], "starts": {"HSE06": 1, "r²SCAN": 12}, "largest_force_ev_per_angstrom": 0.033, "relaxed_positions_of_atoms_that_moved_over_0.15_angstrom": {"O12": [9.38, 3.42, 1.46], "O33": [-0.18, 8.66, 2.49], "O41": [7.67, 4.77, 3.38], "O42": [7.15, 3.89, 0.53], "O46": [9.18, 6.61, 2.28]}}, {"charge": "−2", "unpaired_electrons": 0, "carriers": "on or beside the defect", "lowest_of_the_charges_tried_at_fermi_levels": "above 2.84 eV", "formation_energy_in_r2scan_ev": 10.75, "correction_included_in_hse06_ev": 0.23, "bonds_of_the_added_Sb": "O at 1.91, O at 2.09, O at 2.15, O at 2.34, O at 2.35 Å", "unpaired_electrons_tried_in_either_method": [0, 2], "starts": {"HSE06": 1, "r²SCAN": 19}, "largest_force_ev_per_angstrom": 0.053, "relaxed_positions_of_atoms_that_moved_over_0.15_angstrom": {"O8": [9.8, 11.32, 2.89], "O10": [2.34, 9.93, 1.72], "O12": [9.42, 3.06, 1.54], "O22": [9.61, 9.45, 0.98], "O23": [8.15, 1.96, 3.57], "O30": [11.51, 1.47, 1.35], "O33": [-0.12, 8.83, 2.42], "O41": [7.71, 4.85, 3.2], "O42": [6.98, 3.71, 0.45], "O43": [9.64, 0.15, 10.76], "O45": [11.15, 4.76, 0.39], "O46": [9.3, 6.74, 2.33], "O63": [7.53, 5.78, 9.66], "O74": [9.71, 7.0, 10.39], "Ta76": [10.33, 7.8, 1.24], "Ta79": [8.62, 0.22, 3.94], "Sb105": [9.04, 5.01, 10.88]}}]}